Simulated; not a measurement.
{"formula": "Hf2PdAl2", "space_group": "P4/mbm", "property": "optical response and colour of a metal", "method": {"name": "r²SCAN", "program": "dft", "known_error": "In our tests on 21 metals, its reflectance near 633 nm missed the measured one by 4 percentage points in the median, but by 19 to 28 in copper, TiN and AuAl₂, and in an earlier test by 38 in VN."}, "notes": ["The spectrum is that of independent particles, without local fields or spin–orbit coupling. The free electrons' damping isn't calculated, but taken as 0.1 eV. The transitions between bands are smeared by 0.1 eV, and their lifetimes, which would smooth peaks and dips, are left out.", "A reflectance is a flat surface's at normal incidence, and the colour is that of its mirror reflection in daylight. They and ε are means over polarisations. The film is free-standing and has that mean ε, and the sunlight is AM1.5G. The sphere is far smaller than the wavelength, and a value for a range is a mean over photon energy.", "The lowest plasmon is taken as the first energy at which ε₁ rises through zero with an ε₂ under 2, or under 5 if that zero is sharp. The strongest peak of energy loss can lie far higher. Over 8 eV ε₁ often grazes zero, so the plasmon can be many eV wide, and another zero could have counted. Its energy hasn't been tested against measurement."], "structure": {"cell": {"a": 6.434, "c": 4.325}, "sites": [["Hf", "4g", 0.1673, 0.6673, 0], ["Pd", "2b", 0, 0, 0.5], ["Al", "4h", 0.3598, 0.8598, 0.5]], "relaxed_in": "r²SCAN", "starting_structure": "a calculated one from the Alexandria database"}, "values": {"unscreened_plasma_energy_of_free_electrons_eV": 2.34, "least_unscreened_plasma_energy_over_polarisations_eV": 2.02, "polarisation_of_plasmon_and_onset": "along c", "lowest_plasmon_eV": 16.16, "interband_onset_eV": null, "reflectance_percent": {"450 nm": 52, "550 nm": 51, "633 nm": 52, "650 nm": 53}, "permittivity_at_633_nm": {"ε1": 5.1, "ε2": 24}, "interband_ε2": {"0.5 eV": 38, "0.75 eV": 25, "1 eV": 23, "1.25 eV": 22, "1.5 eV": 26, "2 eV": 24, "3 eV": 14, "5 eV": 7.2}, "colour_CIELAB": {"L*": 77, "a*": 0, "b*": -1, "C*": 1}, "sunlight_absorbed_by_an_opaque_piece_percent": 47, "daylight_through_a_10_nm_film_percent": 20, "width_of_hyperbolic_range_eV": 0.0, "absorption_of_a_small_sphere_in_water_um2_per_um3": {"400 to 700 nm": 13, "700 to 1350 nm": 4.5}, "mean_interband_ε2_from_800_to_2500_nm": 25}, "ground_state": {"method": "r²SCAN", "program": "dft", "energy_above_hull_meV_per_atom": 45, "magnetic_order": "none"}, "notes_on_the_results": {"notes": ["The free electrons' plasma energy is 2.34 eV (2.0 across c and 2.9 along c). The plasmon is given for light polarised along c, where the crystal conducts best. That polarisation's ε₁ first rises through zero at 0.92 eV, but with an ε₂ of 24 that is too damped to count as a plasmon. The lowest zero that is sharp, or has little loss, is the plasmon at 16.16 eV.", "Up to 8 eV, the mean ε₂ of the transitions between bands has local peaks of 27 at 1.6 eV and 9.4 at 6.7 eV. For light polarised along c, the ε₂ of the transitions between bands is already over 1 at 0.3 eV, the lowest energy that is looked at, so no onset is given. A clear window, in which it stays under 1 just above the plasmon, is looked for only where the plasmon lies under 5 eV.", "At 633 nm, by axis, ε is 6.8 + 30i across c and 1.8 + 11i along c. Depending on the polarisation, it reflects 57% across c and 41% along c, a contrast of 16 points.", "The absorption of a small sphere of it in water has no strong, clear peak between 0.5 and 5 eV, but rises to 61 μm² per μm³ by 5 eV. The sphere's plasmon needs ε₁ near −3.5 and a small ε₂.", "From 2.33 eV to 4.23 eV, ε₁ is negative for one polarisation and positive for another, and that is the widest of several such stretches. But to count as hyperbolic it has to be larger in size than ε₂ in both, and no such range is 0.05 eV wide. Within that stretch it comes nearest at 2.92 eV, where ε is −4.8 + 15i across c and 6.3 + 14i along c."]}, "run_times": {"this_property": ["r²SCAN single point with independent-particle optics (10 atoms, 320 k-points, 80-point k-mesh for the optics, 160 bands, k·p interpolation between the k-points): 86 s on 4 vCPUs (AMD EPYC)."]}}